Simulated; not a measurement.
{"conductor": "Pt (fcc)", "space_group": "Fm-3m (225)", "shape": "a free-standing (111) film", "atoms_in_the_bare_cut's_repeat": "Pt22", "nominal_thickness_nm_at_PBEsol's_lattice": 4.98, "series": ["The (111) films of Pt (fcc)"], "about": "The ballistic conductance counts the channels that are open along the current, with the atoms at rest. It's the most that this perfect periodic structure could pass, with ideal contacts, and isn't a resistivity: a real line conducts far less once it's longer than a mean free path, and roughness can scatter its surface's states most.", "method": "Plane-wave PAW DFT in VASP, in PBEsol, r²SCAN, RPBE and PBEsol+SOC, at 450 eV, with the datasets Pt, about 15 Å of vacuum and no dipole correction. The structure is PBEsol's, and in r²SCAN and RPBE it's scaled evenly to that method's own bulk volume, without being relaxed again. PBEsol+SOC adds spin–orbit coupling to PBEsol's converged potential, without further self-consistency. The self-consistent run, which gives the work function, has a Gaussian smearing of 0.06 eV, and k-points that span 60 Å or more. In its fixed potential we took the bands and their slopes at 114 k-points in PBEsol. Our own script then continued each level linearly across its cell of that mesh, found the chemical potential at 300 K, and averaged the number of open channels over the electrons' energies. The bulk's values are calculated likewise, along the same direction. The nominal thickness is that of a layer that holds the conductor's atoms at the bulk's mean volume for an atom. The excess energy is at 0 K, over as much of the bulk crystal as its atoms make. 1 fΩ m² is 10⁻¹⁵ Ω m², and one quantum is 77.5 µS.", "structure_found_by": "It's a flat cut through the crystal. It keeps PBEsol's bulk lattice along its plane, in the shortest repeat. PBEsol relaxed all its atoms, both as cut and from a shaken start with no symmetry. The shaken one ended no lower, to within 7 meV, so PBEsol then relaxed the other. Longer repeats and other packings weren't searched, so it needn't be the lowest form, and a real film might reconstruct or break up. PBEsol's relaxation has 0.1 eV of smearing, and k-points that span 40 Å or more. With those it also tried a start with parallel moments and one with mixed signs. No moment of 0.1 μB stayed that lowers the cell by 3 meV, so the final runs start with no spin.", "tests": "Our sums gave free electrons' exact conductance within 1% in one, two and three dimensions, but they can miscount at a node or a small gap, usually upwards, unless the mesh there is very fine. Several metals' bulk conductances are within about 1% of those that a second code, our DFT code, gave by another method, and CoSi's and CuAl2's within 3%. A finer mesh moved most tested bulks' by at most about 1%. In seven films, of Cu, Ru, Mo, NiAl, MoP, CoSi and NbAs, a cutoff of 600 eV, 5 Å more vacuum, denser k-points or a finer mesh for the bands moved r²SCAN's conductance by at most 1.1%, its excess energy by 0.4% and its work function by 0.03 eV (0.7%). ", "lab_check": "The conductance hasn't been checked against measurements. The work functions missed our check, on 24 clean faces of ten elements, in films of 1.5 nm or more, against Derry, Kern and Worth's recommended values (as arXiv:1902.07811 quotes them). On average r²SCAN's were 0.28 eV (5.9%) off, PBEsol's 0.20 eV (4.2%) and RPBE's 0.41 eV (8.7%), mostly too low, where our mark was 5%. Their changes between faces were 38 to 43% off, against a mark of 35%, though about 89% had the right sign.", "results": {"PBEsol": {"ballistic_conductance_along": {"[10-1]": {"in_quanta_of_2e2_over_h_per_nm_of_width": 119.0, "per_area_of_the_cross_section_per_fOhm_m2": 1.85, "the_bulk's_per_fOhm_m2": 2.14, "over_the_bulk's": 0.864, "quanta_with_the_chemical_potential_shifted_by_eV": {"-0.2": 123.0, "-0.1": 125.0, "+0.1": 102.0, "+0.2": 85.9}, "conductivity_over_the_bulk's_if_all_states_had_one_lifetime": 0.721}, "[1-21]": {"in_quanta_of_2e2_over_h_per_nm_of_width": 115.0, "per_area_of_the_cross_section_per_fOhm_m2": 1.8, "the_bulk's_per_fOhm_m2": 2.17, "over_the_bulk's": 0.831, "quanta_with_the_chemical_potential_shifted_by_eV": {"-0.2": 120.0, "-0.1": 123.0, "+0.1": 97.8, "+0.2": 81.5}, "conductivity_over_the_bulk's_if_all_states_had_one_lifetime": 0.721}}, "density_of_states_at_the_chemical_potential_per_eV_and_atom_of_the_conductor": 2.02, "the_bulk's_density_of_states": 2.0, "work_function_eV": 5.83, "excess_energy_eV_per_atom": 0.069, "excess_energy_per_nominal_surface_J_m2": 1.82}, "r²SCAN": {"lengths_scaled_by": 1.0068, "ballistic_conductance_along": {"[10-1]": {"in_quanta_of_2e2_over_h_per_nm_of_width": 115.0, "per_area_of_the_cross_section_per_fOhm_m2": 1.78, "the_bulk's_per_fOhm_m2": 2.03, "over_the_bulk's": 0.874, "quanta_with_the_chemical_potential_shifted_by_eV": {"-0.2": 119.0, "-0.1": 122.0, "+0.1": 98.4, "+0.2": 83.6}, "conductivity_over_the_bulk's_if_all_states_had_one_lifetime": 0.734}, "[1-21]": {"in_quanta_of_2e2_over_h_per_nm_of_width": 112.0, "per_area_of_the_cross_section_per_fOhm_m2": 1.73, "the_bulk's_per_fOhm_m2": 2.06, "over_the_bulk's": 0.838, "quanta_with_the_chemical_potential_shifted_by_eV": {"-0.2": 116.0, "-0.1": 119.0, "+0.1": 94.2, "+0.2": 78.8}, "conductivity_over_the_bulk's_if_all_states_had_one_lifetime": 0.734}}, "density_of_states_at_the_chemical_potential_per_eV_and_atom_of_the_conductor": 1.98, "the_bulk's_density_of_states": 1.97, "work_function_eV": 5.78, "excess_energy_eV_per_atom": 0.064, "excess_energy_per_nominal_surface_J_m2": 1.66}, "RPBE": {"lengths_scaled_by": 1.0189, "ballistic_conductance_along": {"[10-1]": {"in_quanta_of_2e2_over_h_per_nm_of_width": 115.0, "per_area_of_the_cross_section_per_fOhm_m2": 1.76, "the_bulk's_per_fOhm_m2": 2.01, "over_the_bulk's": 0.874, "quanta_with_the_chemical_potential_shifted_by_eV": {"-0.2": 118.0, "-0.1": 122.0, "+0.1": 96.0, "+0.2": 80.0}, "conductivity_over_the_bulk's_if_all_states_had_one_lifetime": 0.724}, "[1-21]": {"in_quanta_of_2e2_over_h_per_nm_of_width": 112.0, "per_area_of_the_cross_section_per_fOhm_m2": 1.71, "the_bulk's_per_fOhm_m2": 2.04, "over_the_bulk's": 0.835, "quanta_with_the_chemical_potential_shifted_by_eV": {"-0.2": 115.0, "-0.1": 119.0, "+0.1": 92.1, "+0.2": 75.6}, "conductivity_over_the_bulk's_if_all_states_had_one_lifetime": 0.724}}, "density_of_states_at_the_chemical_potential_per_eV_and_atom_of_the_conductor": 2.23, "the_bulk's_density_of_states": 2.21, "work_function_eV": 5.56, "excess_energy_eV_per_atom": 0.049, "excess_energy_per_nominal_surface_J_m2": 1.26}, "PBEsol+SOC": {"ballistic_conductance_along": {"[10-1]": {"in_quanta_of_2e2_over_h_per_nm_of_width": 100.0, "per_area_of_the_cross_section_per_fOhm_m2": 1.56, "the_bulk's_per_fOhm_m2": 1.76, "over_the_bulk's": 0.887, "quanta_with_the_chemical_potential_shifted_by_eV": {"-0.2": 107.0, "-0.1": 109.0, "+0.1": 86.7, "+0.2": 78.1}, "conductivity_over_the_bulk's_if_all_states_had_one_lifetime": 0.758}, "[1-21]": {"in_quanta_of_2e2_over_h_per_nm_of_width": 97.0, "per_area_of_the_cross_section_per_fOhm_m2": 1.51, "the_bulk's_per_fOhm_m2": 1.77, "over_the_bulk's": 0.851, "quanta_with_the_chemical_potential_shifted_by_eV": {"-0.2": 104.0, "-0.1": 105.0, "+0.1": 83.0, "+0.2": 74.2}, "conductivity_over_the_bulk's_if_all_states_had_one_lifetime": 0.758}}, "density_of_states_at_the_chemical_potential_per_eV_and_atom_of_the_conductor": 1.77, "the_bulk's_density_of_states": 1.74}}, "agreement_on_the_conductance_per_area": {"[10-1]": {"range_across_methods_as_percent_of_their_mean": 16, "it_is": "below the bulk's in every method"}, "[1-21]": {"range_across_methods_as_percent_of_their_mean": 17, "it_is": "below the bulk's in every method"}}, "inside_the_film": {"about": "In PBEsol. The shares of the conductance along [10-1] weigh each state by its projections on the atoms' spheres, which favour d orbitals.", "layers": 22, "spacings_of_the_top_layers_in_the_bulk_and_here_A": [[2.262, 2.279], [2.262, 2.252], [2.262, 2.254]], "percent_of_the_conductance_by_layer_from_the_top": [["Pt", 4.1], ["Pt", 4.9], ["Pt", 4.6], ["Pt", 4.5], ["Pt", 4.5], ["Pt", 4.5], ["Pt", 4.5], ["Pt", 4.6], ["Pt", 4.5], ["Pt", 4.6], ["Pt", 4.6], ["Pt", 4.6], ["Pt", 4.6], ["Pt", 4.5], ["Pt", 4.6], ["Pt", 4.5], ["Pt", 4.5], ["Pt", 4.5], ["Pt", 4.5], ["Pt", 4.6], ["Pt", 4.9], ["Pt", 4.1]], "surface_states": {"about": "States with over three quarters of their weight within 5 Å of the outermost atoms. We haven't tested which of them are topological.", "percent_of_the_conductance": 1, "percent_of_the_atoms_that_lie_there": 27}}, "structure_in_PBEsol": {"repeat_A": [[2.7698, 0.0, 0.0], [1.3849, 2.3988, 0.0]], "currents'_directions": {"[10-1]": [1.0, 0.0, 0.0], "[1-21]": [0.0, -1.0, 0.0]}, "atoms_A": [["Pt", 0.0, 0.0, 7.499], ["Pt", 2.77, 1.599, 9.778], ["Pt", 1.385, 0.8, 12.029], ["Pt", 0.0, 0.0, 14.283], ["Pt", 2.77, 1.599, 16.547], ["Pt", 1.385, 0.8, 18.81], ["Pt", 0.0, 0.0, 21.072], ["Pt", 2.77, 1.599, 23.334], ["Pt", 1.385, 0.8, 25.596], ["Pt", 0.0, 0.0, 27.858], ["Pt", 2.77, 1.599, 30.119], ["Pt", 1.385, 0.8, 32.381], ["Pt", 0.0, 0.0, 34.642], ["Pt", 2.77, 1.599, 36.904], ["Pt", 1.385, 0.8, 39.166], ["Pt", 0.0, 0.0, 41.428], ["Pt", 2.77, 1.599, 43.69], ["Pt", 1.385, 0.8, 45.953], ["Pt", 0.0, 0.0, 48.217], ["Pt", 2.77, 1.599, 50.471], ["Pt", 1.385, 0.8, 52.722], ["Pt", 0.0, 0.0, 55.001]]}, "run_times": ["PBEsol relaxation of a bulk crystal, in VASP, 2 runs (1 atoms): 8 to 11 s each on 16 vCPUs (AMD EPYC).", "PBEsol bands of a bulk crystal, in VASP (1 atoms): 111 s on 16 vCPUs (AMD EPYC).", "r²SCAN relaxation of a bulk crystal, in VASP, 2 runs (1 atoms): 14 to 28 s each on 16 vCPUs (AMD EPYC).", "r²SCAN bands of a bulk crystal, in VASP (1 atoms): 319 s on 16 vCPUs (AMD EPYC).", "RPBE relaxation of a bulk crystal, in VASP, 2 runs (1 atoms): 6 to 22 s each on 16 vCPUs (AMD EPYC).", "RPBE bands of a bulk crystal, in VASP (1 atoms): 39 s on 16 vCPUs (AMD EPYC).", "PBEsol bands with spin–orbit coupling of a bulk crystal, in VASP (1 atoms): 564 s on 16 vCPUs (AMD EPYC).", "PBEsol relaxation of a film, in VASP, 3 runs (22 atoms): 453 to 2,369 s each on 16 vCPUs (AMD EPYC, Intel Xeon).", "PBEsol single point of a film, in VASP, 2 runs (22 atoms): 1,446 to 2,055 s each on 16 vCPUs (AMD EPYC, Intel Xeon).", "PBEsol bands of a film, in VASP (22 atoms): 2,480 s on 16 vCPUs (AMD EPYC).", "PBEsol single point of a bulk crystal, in VASP (1 atoms): 41 s on 16 vCPUs (AMD EPYC).", "r²SCAN bands of a film, in VASP (22 atoms): 25,459 s on 16 vCPUs (Intel Xeon).", "r²SCAN single point of a bulk crystal, in VASP (1 atoms): 48 s on 16 vCPUs (AMD EPYC).", "RPBE bands of a film, in VASP (22 atoms): 1,123 s on 16 vCPUs (Intel Xeon).", "RPBE single point of a bulk crystal, in VASP (1 atoms): 27 s on 16 vCPUs (Intel Xeon).", "PBEsol bands with spin–orbit coupling of a film, in VASP (22 atoms): 4,442 s on 16 vCPUs (Intel Xeon)."]}